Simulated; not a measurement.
{"formula": "NaInTe2", "space_group": "I4/mcm", "property": "relaxed structure and ground state", "method": {"name": "LAK", "program": "VASP 6.6.1", "in_general": "The crystal is relaxed with density functional theory in VASP, a plane-wave PAW code, using LAK, a meta-GGA functional, with spin. DFT starts from a learned potential's guess (PET-MAD or PET-OMat) where that lies near the starting structure, and from the starting structure too where the guess goes far. A few collinear magnetic orders are tried wherever a moment survives, and the relaxation keeps the starting symmetry unless such an order lowers it. All this is at 0 K, for perfectly ordered crystals, without zero-point energy, spin–orbit coupling, a Hubbard U or long-range dispersion forces. VASP gives the energies, forces and stresses, and our own optimiser moves the atoms and the cell, with the stress corrected for the finite cutoff.", "caveats": ["Spin–orbit coupling, which is left out, may narrow this gap. In our tests on 257 tellurides, pooled over methods from PBE and r²SCAN to hybrids and G₀W₀, it took 0.2 eV off the gap in the median, and up to 0.6."]}, "structure": {"cell": {"a": 8.581, "c": 7.398}, "sites": [["Na", "4a", 0, 0, 0.25], ["In", "4b", 0, 0.5, 0.25], ["Te", "8h", 0.1804, 0.6804, 0]], "relaxed_in": "LAK", "starting_structure": "a measured one from the Crystallography Open Database", "before_relaxation": {"space_group": "I4/mcm", "cell": {"a": 8.33, "c": 7.27}, "sites": [["Na", "4a", 0, 0, 0.25], ["In", "4b", 0, 0.5, 0.25], ["Te", "8h", 0.18, 0.68, 0]]}}, "values": {"volume_Å3_per_atom": 34.05, "density_g_per_cm3": 4.79, "formation_energy_eV_per_atom": -0.707, "band_gap_eV": 1.22, "least_direct_gap_eV": 1.36, "magnetic_order": "none"}, "measured": ["Measured at an unlisted temperature: a = 8.330 Å and c = 7.270 Å (Zeitschrift für Naturforschung B 27, 1308, 1972; COD 7222839). The relaxed volume is 8.0% larger. In the measured cell, the relaxed fractional coordinates put every atom within 0.01 Å of its measured place."], "notes_on_the_results": {"notes": ["Relaxed NaInTe₂: space group I4/mcm, 8 atoms in the primitive cell, 34.05 Å³ per atom, 4.79 g/cm³", "Neighbours: Na has 8 Te at 3.65 Å. In has 4 Te at 2.87 Å [InTe₄ tetrahedron, angles 100 to 115°]. Te has 2 In at 2.87 Å (80° apart) and 4 Na at 3.65 Å. The shortest Na–Na distance is 3.70 Å and In–In 3.70 Å.", "Formation energy: −0.707 eV per atom, from bcc Na (space group Im-3m), tetragonal In (space group I4/mmm) and trigonal Te (space group P3_121).", "Magnetism: no moments survive from a start with parallel spins.", "Band gap (LAK): 1.22 eV, indirect, from a point near k = (0.22, 0.22, 0) to the zone-boundary point k = (1, 0, 0). The least direct gap is 1.36 eV, at the zone-boundary point k = (1, 0, 0). Spin–orbit coupling, which is left out, may narrow this gap. In our tests on 257 tellurides, pooled over methods from PBE and r²SCAN to hybrids and G₀W₀, it took 0.2 eV off the gap in the median, and up to 0.6. Here k is in the reciprocal axes of the conventional cell."]}, "run_times": {"this_calculation": ["VASP, LAK single point (8 atoms, 3×3×3 k-mesh, spin-polarised, light settings): 2.6 min on 4 vCPUs (AMD EPYC).", "The learned potential PET-OMat, finite-difference Hessian to precondition DFT's relaxation, 2 runs (8 atoms): 7 to 10 s each on 4 vCPUs.", "VASP, LAK relaxation, 2 runs (8 atoms): 7.2 min (3×3×3 k-mesh, 4 steps) and 8.7 min (72 k-points, 3 steps) on 16 vCPUs (AMD EPYC).", "VASP, LAK single point with band energies (8 atoms, 32 k-points, bands at 49 k-points): 6.5 min on 16 vCPUs (AMD EPYC).", "Together these used 6.2 vCPU-hours."]}}